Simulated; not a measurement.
{"formula": "BaSe", "space_group": "Fm-3m", "property": "relaxed structure and ground state", "method": {"name": "B3LYP", "program": "dft", "in_general": "The crystal is relaxed with density functional theory in a plane-wave PAW code, using B3LYP, a hybrid functional that was fitted to molecules, with a fifth of exact exchange, with spin. DFT starts from a learned potential's guess (PET-MAD or PET-OMat) where that lies near the starting structure, and from the starting structure too where the guess goes far. A few collinear magnetic orders are tried wherever a moment survives, and the relaxation keeps the starting symmetry unless such an order lowers it. All this is at 0 K, for perfectly ordered crystals, without zero-point energy, spin–orbit coupling, a Hubbard U or long-range dispersion forces. Here r²SCAN relaxes each crystal first and searches its magnetic orders. B3LYP then relaxes it again on a coarser k-mesh, and its energy is corrected to the usual mesh by the change that r²SCAN shows between the two. In HSE06, where we tested it, that leaves an error of about 2 meV per atom in an insulator, and up to 20 in a metal. Where both functionals give a crystal no moments and a gap of over 0.15 eV, and r²SCAN shows that the coarser mesh displaces its structure, that is corrected in the same way."}, "values": {"volume_Å3_per_atom": 38.17, "density_g_per_cm3": 4.7, "formation_energy_eV_per_atom": -2.396, "band_gap_eV": 3.36, "least_direct_gap_eV": 3.61, "magnetic_order": "none"}, "structure": {"cell": {"a": 6.734}, "sites": [["Ba", "4a", 0, 0, 0], ["Se", "4b", 0.5, 0.5, 0.5]], "relaxed_in": "B3LYP", "starting_structure": "a measured one from the Crystallography Open Database", "before_relaxation": {"space_group": "Fm-3m", "cell": {"a": 6.6}, "sites": [["Ba", "4a", 0, 0, 0], ["Se", "4b", 0.5, 0.5, 0.5]]}}, "measured": ["Measured at an unlisted temperature: a = 6.600 Å (Wyckoff, Crystal Structures, volume 1, 1963; COD 9008601). The relaxed volume is 6.2% larger."], "notes_on_the_results": {"notes": ["Relaxed BaSe: space group Fm-3m, 2 atoms in the primitive cell, 38.17 Å³ per atom, 4.70 g/cm³", "Neighbours: Ba has 6 Se at 3.37 Å [BaSe₆ octahedron]. Se has 6 Ba at 3.37 Å.", "Formation energy: −2.396 eV per atom, from bcc Ba (space group Im-3m) and trigonal Se (space group P3_121).", "Magnetism: no moments.", "r²SCAN had relaxed the crystal to 36.71 Å³ per atom.", "Band gap (B3LYP): 3.36 eV, indirect, from Γ to X. The least direct gap is 3.61 eV, at X. On this structure r²SCAN's gap is 2.44 eV, and its least direct gap is 2.66 eV."]}, "run_times": {"this_calculation": ["r²SCAN single point, 3 runs (2 atoms): from 1 s (8×8×8 k-mesh) to 3 s (5×5×5 k-mesh, spin-polarised) on 4 vCPUs (Intel Xeon), summing to 5 s.", "r²SCAN relaxation, 2 runs (2 atoms): 4 s (5×5×5 k-mesh, 4 steps) and 4 s (8×8×8 k-mesh, 3 steps) on 4 vCPUs (Intel Xeon).", "B3LYP relaxation (2 atoms, 4×4×4 k-mesh, 4 steps): 18 s on 16 vCPUs (Intel Xeon).", "r²SCAN single point with band energies, 3 runs (2 atoms, 5×5×5 k-mesh): from 1 s (bands at 47 k-points) to 1 s (bands at 11 k-points) on 4 vCPUs (Intel Xeon), summing to 3 s.", "B3LYP single point with band energies (2 atoms, 5×5×5 k-mesh, bands at 1 k-point): 11 s on 16 vCPUs (Intel Xeon).", "Together these used 8.8 vCPU-minutes."]}}